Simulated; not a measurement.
{"formula": "Ba8AsP3Br4", "space_group": "R-3m", "property": "orbital make-up of the electronic states", "method": {"name": "r²SCAN+rVV10, with Löwdin's projections of the states", "program": "our DFT code", "known_error": "In our tests on 61 crystals, our DFT code and VASP agreed within 0.05 eV on a centre and 1 point on a share nine times in ten, but another choice of orbitals often changes a share by 10 to 60% of itself, and typically moves a centre by 0.1 eV, or by 0.3 for an early metal's d and 0.7 for a metal's p."}, "notes": ["Our DFT code projects the states on free atoms' orbitals, made orthogonal by Löwdin's method, and our own script averages over energy, so counts and shares are approximate.", "A shell's centre is the mean energy of the middle 80% of its filled states, over all its element's atoms, and its marks are the means around their 10% and 90% points. Its count includes its share of the bonds, so a formally empty shell has one too.", "Energies are from the valence-band top, and states are counted down to −17 eV. A shell may have gaps between its marks, so its centre is a mean and needn't be a level. Weight in a distant band can pull a mark far out, and the centre too.", "The shares of the highest filled and the lowest empty state are means over any states that are degenerate with them. Those within 0.3 eV can differ, since a flatter band nearby can outweigh that state.", "The rest of the states lies in shells that aren't named, such as most elements' outer s, or in no orbital, as between the atoms. Most metals' empty p shells aren't projected on, so their neighbours' counts and shares take in part of that weight.", "The empty d shell of Ba is projected on for the shares, and not for the counts.", "The d shell of Ba is wide enough to take in part of the neighbours' states, so its weight in the filled states can be too high.", "These states are calculated without spin–orbit coupling, which would split Ba 5p and Br 4p.", "The remaining notes are on the crystal's structure and ground state.", "The gap in r²SCAN+rVV10 is typically 20 to 30% too narrow, by our tests."], "values": {"filled_shells": {"Ba 5p": {"electrons_per_atom": 6.0, "centre_eV": -12.8, "lower_mark_eV": -13.1, "upper_mark_eV": -12.6}, "As 4s": {"electrons_per_atom": 1.8, "centre_eV": -8.23, "lower_mark_eV": -9.7, "upper_mark_eV": -8.2}, "As 4p": {"electrons_per_atom": 5.0, "centre_eV": -0.31, "lower_mark_eV": -1.1, "upper_mark_eV": -0.1}, "P 3p": {"electrons_per_atom": 5.0, "centre_eV": -0.35, "lower_mark_eV": -0.9, "upper_mark_eV": -0.1}, "Br 4p": {"electrons_per_atom": 5.8, "centre_eV": -4.15, "lower_mark_eV": -4.4, "upper_mark_eV": -3.9}}, "shares_within_0.3_eV_of_the_valence_band_top_percent": {"P 3p": 50, "Ba 5d": 25, "As 4p": 19, "Br 4p": 1, "the rest": 4}, "shares_within_0.3_eV_of_the_conduction_band_bottom_percent": {"Ba 5d": 95, "P 3p": 1, "Br 4p": 1, "the rest": 3}, "shares_of_the_highest_filled_state_percent": {"As 4p": 40, "P 3p": 31, "Ba 5d": 24, "Br 4p": 2, "the rest": 3}, "shares_of_the_lowest_empty_state_percent": {"Ba 5d": 97, "the rest": 3}}, "structure": {"cell": {"a": 9.394, "c": 23.334}, "sites": [["Ba", "6c", 0, 0, 0.2615], ["Ba", "18h", 0.165, 0.835, 0.5944], ["As", "3a", 0, 0, 0], ["P", "9e", 0.5, 0, 0], ["Br", "3b", 0, 0, 0.5], ["Br", "9d", 0.5, 0, 0.5]], "relaxed_in": "r²SCAN+rVV10", "starting_structure": "a calculated one from the Alexandria database"}, "ground_state": {"method": "r²SCAN+rVV10", "program": "our DFT code", "energy_above_hull_meV_per_atom": 1, "magnetic_order": "none"}, "notes_on_the_results": {"notes": ["The highest energy at which Ba 5p holds most of the states is −12.59 eV, and the next band begins 4.30 eV above that."]}, "run_times": {"this_property": ["Our DFT code, r²SCAN+rVV10 single point with density of states, 2 runs (16 atoms, 4×4×4 k-mesh, 8×8×8 k-mesh for the density of states): 59 to 63 s each on 16 vCPUs.", "Of these, the runs added for the analysis of the shells (methods run: r²SCAN+rVV10) used 17 vCPU-minutes.", "Of these, the runs added for the analysis of the band edges (methods run: r²SCAN+rVV10) used 16 vCPU-minutes.", "A calculation may also rest on runs that weren't added for it."]}}